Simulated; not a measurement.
{"material": "amorphous SiO₂/largely crystalline HfO₂ with an oxide layer of 75% W and 25% Na", "family": "dipole layers between amorphous silica and largely crystalline hafnia", "design": {"dopant": "W", "codopant": "Na", "share": 25}, "added_cations_1e14_per_cm2": {"Na": 1.81, "W": 5.44}, "method": "Learned potentials made this structure. NEP89 quenched the two films, and PET-MAD relaxed them, and then, with every mass set to 25 u, melted the middle of the stack at 5000 K, held it at 3200 K for 4.5 ps, cooled it to 1400 K in 9 ps and then to 100 K, and relaxed it. r²SCAN at 500 eV (PAW, Γ point, dipole correction) then relaxed it for up to 12 steps, towards 0.12 eV/Å. Atoms tagged 0 stayed where the potentials put them, and those tagged 2 moved as one body. The undoped stacks' and crystalline oxides' values were calculated beforehand in the DFT code, with the same PAW files. A threshold shift is the vacuum step of a blank, which is the same stack with a layer of HfO₂, less this stack's.", "check_against_measurements": "This method missed its check: for six elements, differences between mean shifts were 0.32 V off, where 0.25 was allowed and predicting no change gives 0.44. That supports a large change's direction, and not its size. The other quantities are unchecked. No measured shift was compared for Na. No measured shift was compared for W.", "limits": "There is no silicon channel, gate metal or fixed charge, and the layer was put at the interface by hand. The potentials have no explicit long-range electrostatics. PET-MAD's energies favour large dipoles more than r²SCAN's do, so it probably exaggerates differences between layers. The slab's free faces can set its gap. The melt's height is fixed by an assumed volume for each oxide, which the added thickness mostly repeats.", "note": "This is one small glass. Its step scatters from glass to glass by 0.6 to 1.2 V, depending on the layer, so only the mean of many is a prediction. A state's shares are as the DFT code divides it among the atoms, and another division would give other shares.", "zero_of_the_shifts": "The blank only adds HfO₂ to HfO₂, which should shift nothing, yet its vacuum step lies 0.26 ± 0.05 V from that of the stack with no layer, for an unknown cause. So the zero of these shifts is unsure by about that much, and those from the blank were mostly more negative than the measured ones.", "threshold_shift_of_all_cells_V": {"mean": -0.614, "standard_error": 0.08, "cells": 126, "mean_from_the_stack_with_no_layer": -0.355}, "r2SCAN": {"vacuum_step_hafnia_less_silica_eV": -0.662, "slab_gap_eV": 2.974, "highest_filled_state_shares": {"O": 0.95, "Si": 0.0, "Hf": 0.05, "W": 0.0, "Na": 0.0}, "lowest_empty_state_shares": {"O": 0.4, "Si": 0.0, "Hf": 0.01, "W": 0.59, "Na": 0.0}, "threshold_shift_V": -0.509, "largest_force_left_eV_per_angstrom": 0.276, "dopants": {"Na": {"effective_coordination_number": 4.87, "oxygen_bond_angstrom": 2.405, "share_of_its_oxygens_on_Si": 0.18, "share_of_its_oxygens_on_Hf": 0.18}, "W": {"effective_coordination_number": 4.2, "oxygen_bond_angstrom": 1.82, "share_of_its_oxygens_on_Si": 0.0, "share_of_its_oxygens_on_Hf": 0.45}}, "Si_O_Si_bridges": 48, "oxygens_on_one_Si": 0, "O_O_bonds": 0}, "structure_from_the_learned_potentials": {"cell_angstrom": [10.5, 10.5, 30.0], "elements": "O O O O O Si Si O O O O O O O Si O O Si O O O Si Si Si Si O O Si O O O Si O Si O O O O O O O Si O O O Si O Si O O Si Si O O Si O Si O O Si Si O O O Si O Si O O Si O Si Hf Hf Hf Hf Hf O O O O Hf O O Hf O Hf Hf Hf O O O O Hf O Hf O O O O O O O O O O O O O O O Hf Hf O Hf O Hf O O O Hf O Hf O O O O Hf O Hf O Hf Hf Hf O O O O O O O O O Hf O O O O O W W O O O W O O O O O O O Na O O W W O W Na O", "tags": "111011110011111000011110100010110000011011011000010000010010110001100001212121212122212122111222111222212211211212212212111122111111212212212211111111111111111111111111111", "positions_angstrom": [[5.009, 0.796, 16.073], [2.339, 7.539, 10.299], [2.161, 4.578, 9.999], [6.349, 4.383, 5.73], [7.072, 8.945, 9.326], [3.092, 7.247, 11.709], [1.841, 4.513, 11.587], [4.675, 7.077, 11.424], [3.03, 7.819, 6.082], [0.044, 4.913, 8.461], [10.35, 0.297, 9.915], [8.036, 3.406, 12.122], [8.593, 9.888, 11.616], [6.206, 5.058, 11.475], [2.42, 10.07, 11.935], [4.617, 9.996, 6.251], [5.6, 1.878, 5.736], [1.66, 4.864, 8.517], [2.139, 3.711, 7.485], [2.286, 5.934, 12.242], [7.357, 7.502, 11.443], [6.538, 3.495, 11.451], [2.459, 8.831, 9.348], [7.954, 4.515, 5.994], [6.116, 6.554, 10.914], [3.749, 8.804, 8.431], [10.024, 2.492, 7.416], [2.183, 3.877, 5.864], [6.518, 2.897, 9.934], [4.959, 3.397, 7.81], [0.828, 10.141, 12.288], [9.519, 3.168, 11.446], [3.728, 3.622, 5.434], [8.817, 10.15, 6.13], [9.662, 0.844, 5.399], [1.021, 2.878, 5.268], [1.15, 9.013, 8.429], [5.388, 2.659, 12.275], [6.271, 6.504, 9.289], [2.187, 6.271, 7.922], [0.244, 4.18, 11.83], [3.902, 2.209, 11.716], [5.723, 0.973, 8.209], [9.507, 8.349, 9.818], [2.608, 10.102, 10.334], [6.803, 7.678, 8.281], [1.872, 5.429, 5.455], [10.202, 9.527, 8.913], [5.679, 7.827, 7.112], [8.222, 3.771, 17.294], [5.149, 3.364, 6.182], [10.038, 2.383, 5.788], [9.385, 9.998, 7.632], [8.171, 4.303, 7.61], [5.798, 0.552, 6.627], [4.085, 2.098, 10.085], [9.48, 3.697, 8.358], [8.848, 3.365, 5.248], [9.869, 1.718, 12.063], [4.233, 8.568, 6.917], [8.101, 8.682, 10.602], [9.274, 3.151, 9.855], [7.244, 10.468, 6.247], [8.555, 5.945, 5.478], [9.135, 7.288, 6.197], [2.778, 3.305, 12.119], [5.299, 2.333, 9.004], [8.223, 7.359, 7.556], [0.26, 7.228, 6.375], [1.817, 6.752, 6.41], [8.934, 8.699, 5.396], [10.02, 0.218, 11.503], [0.99, 1.378, 24.316], [5.269, 4.875, 20.634], [3.584, 3.128, 23.231], [0.031, 8.308, 20.626], [8.833, 6.628, 23.208], [3.835, 3.188, 21.033], [2.468, 4.876, 22.935], [6.681, 8.299, 19.149], [7.713, 4.879, 22.923], [2.598, 3.336, 18.994], [4.955, 3.132, 24.704], [7.397, 10.122, 24.741], [6.249, 1.376, 24.327], [9.086, 10.022, 20.999], [3.585, 6.63, 23.228], [7.9, 3.258, 19.38], [8.831, 10.128, 23.207], [2.142, 3.125, 24.752], [6.393, 6.603, 20.945], [3.904, 6.6, 21.126], [1.782, 0.996, 15.483], [6.25, 4.878, 24.324], [10.2, 3.127, 24.683], [0.994, 4.875, 24.318], [6.642, 4.963, 18.986], [6.168, 1.975, 18.496], [1.175, 6.633, 20.933], [4.994, 1.384, 22.745], [4.995, 8.378, 22.744], [7.398, 6.628, 24.738], [2.14, 6.628, 24.744], [3.891, 10.189, 21.113], [7.714, 8.377, 22.92], [10.242, 1.381, 22.726], [6.405, 3.094, 20.781], [9.167, 3.084, 21.07], [10.242, 8.382, 22.728], [1.157, 10.059, 20.886], [0.789, 0.585, 18.68], [6.251, 8.375, 24.322], [7.84, 6.62, 19.506], [7.398, 3.129, 24.74], [0.994, 8.379, 24.315], [3.866, 8.4, 19.306], [3.583, 10.131, 23.227], [4.954, 10.131, 24.699], [9.213, 8.297, 19.033], [2.139, 10.128, 24.748], [2.576, 10.053, 19.405], [9.116, 6.732, 21.112], [5.04, 1.483, 20.601], [8.022, 9.7, 17.186], [10.201, 6.629, 24.682], [4.954, 6.629, 24.704], [1.432, 5.016, 19.073], [5.303, 8.437, 20.649], [3.754, 3.161, 17.168], [2.689, 6.597, 19.487], [3.927, 4.941, 19.141], [0.119, 4.788, 20.626], [8.831, 3.129, 23.208], [10.379, 1.266, 20.518], [2.466, 1.38, 22.933], [10.242, 4.876, 22.73], [3.548, 1.363, 19.158], [2.469, 8.382, 22.934], [4.992, 4.882, 22.745], [8.766, 1.382, 19.179], [10.198, 10.134, 24.681], [7.713, 1.377, 22.929], [0.092, 7.147, 16.801], [7.917, 9.967, 19.255], [2.93, 6.826, 17.311], [2.952, 8.653, 12.563], [3.905, 5.803, 14.345], [8.024, 6.69, 17.228], [6.228, 3.33, 15.849], [4.163, 6.794, 15.714], [9.052, 8.323, 16.594], [7.942, 5.139, 14.929], [6.332, 10.376, 20.464], [9.145, 4.929, 19.336], [1.626, 8.256, 16.839], [8.678, 8.219, 14.947], [1.237, 2.806, 17.503], [5.034, 8.198, 15.216], [5.521, 5.808, 16.551], [3.377, 0.81, 12.427], [0.136, 9.542, 16.569], [1.12, 2.896, 20.419], [8.259, 2.671, 14.613], [1.384, 8.214, 18.925], [2.619, 9.718, 17.297], [7.285, 5.072, 16.502], [5.255, 2.27, 16.926], [9.633, 1.643, 16.057], [0.661, 1.244, 16.787], [3.577, 10.089, 14.915], [2.38, 7.969, 15.241]]}, "structure_after_r2SCAN": {"cell_angstrom": [10.5, 10.5, 30.0], "elements": "O O O O O Si Si O O O O O O O Si O O Si O O O Si Si Si Si O O Si O O O Si O Si O O O O O O O Si O O O Si O Si O O Si Si O O Si O Si O O Si Si O O O Si O Si O O Si O Si Hf Hf Hf Hf Hf O O O O Hf O O Hf O Hf Hf Hf O O O O Hf O Hf O O O O O O O O O O O O O O O Hf Hf O Hf O Hf O O O Hf O Hf O O O O Hf O Hf O Hf Hf Hf O O O O O O O O O Hf O O O O O W W O O O W O O O O O O O Na O O W W O W Na O", "tags": "111011110011111000011110100010110000011011011000010000010010110001100001212121212122212122111222111222212211211212212212111122111111212212212211111111111111111111111111111", "positions_angstrom": [[6.053, -0.267, 15.766], [2.339, 7.502, 10.294], [2.172, 4.591, 9.996], [6.349, 4.383, 5.73], [7.082, 8.943, 9.324], [3.096, 7.231, 11.702], [1.864, 4.489, 11.584], [4.692, 7.147, 11.429], [3.03, 7.819, 6.082], [0.044, 4.913, 8.461], [10.345, 0.302, 9.911], [8.027, 3.487, 12.047], [8.599, 9.88, 11.61], [6.125, 5.054, 11.443], [2.421, 10.058, 12.002], [4.617, 9.996, 6.251], [5.6, 1.878, 5.736], [1.66, 4.864, 8.517], [2.139, 3.711, 7.485], [2.376, 5.882, 12.263], [7.37, 7.481, 11.427], [6.522, 3.502, 11.431], [2.455, 8.815, 9.361], [7.954, 4.515, 5.994], [6.107, 6.556, 10.91], [3.749, 8.804, 8.431], [10.024, 2.492, 7.416], [2.183, 3.877, 5.864], [6.518, 2.909, 9.909], [4.959, 3.397, 7.81], [0.814, 10.183, 12.315], [9.506, 3.199, 11.446], [3.728, 3.622, 5.434], [8.817, 10.15, 6.13], [9.662, 0.844, 5.399], [1.021, 2.878, 5.268], [1.15, 9.013, 8.429], [5.401, 2.618, 12.227], [6.259, 6.512, 9.284], [2.187, 6.271, 7.922], [0.264, 4.172, 11.819], [3.915, 2.18, 11.696], [5.723, 0.973, 8.209], [9.517, 8.345, 9.818], [2.574, 10.046, 10.388], [6.803, 7.678, 8.281], [1.872, 5.429, 5.455], [10.202, 9.527, 8.913], [5.679, 7.827, 7.112], [9.32, 2.778, 17.042], [5.149, 3.364, 6.182], [10.038, 2.383, 5.788], [9.385, 9.998, 7.632], [8.171, 4.303, 7.61], [5.798, 0.552, 6.627], [4.075, 2.088, 10.058], [9.48, 3.697, 8.358], [8.848, 3.365, 5.248], [9.826, 1.724, 12.079], [4.233, 8.568, 6.917], [8.11, 8.669, 10.598], [9.311, 3.124, 9.846], [7.244, 10.468, 6.247], [8.555, 5.945, 5.478], [9.135, 7.288, 6.197], [2.757, 3.246, 12.088], [5.296, 2.334, 9.001], [8.223, 7.359, 7.556], [0.26, 7.228, 6.375], [1.817, 6.752, 6.41], [8.934, 8.699, 5.396], [10.016, 0.226, 11.491], [2.157, 0.315, 24.085], [6.398, 3.818, 20.387], [4.751, 2.065, 23.0], [1.147, 7.249, 20.394], [10.0, 5.565, 22.976], [4.976, 2.124, 20.786], [3.635, 3.813, 22.704], [7.784, 7.259, 18.954], [8.88, 3.816, 22.692], [3.732, 2.267, 18.764], [6.122, 2.069, 24.473], [8.564, 9.059, 24.51], [7.416, 0.313, 24.096], [10.227, 8.962, 20.772], [4.752, 5.566, 22.997], [9.032, 2.2, 19.125], [9.998, 9.064, 22.976], [3.309, 2.062, 24.521], [7.528, 5.531, 20.716], [5.043, 5.56, 20.875], [2.718, -0.083, 15.102], [7.417, 3.814, 24.093], [11.366, 2.064, 24.452], [2.161, 3.812, 24.087], [7.746, 3.923, 18.71], [7.301, 0.856, 18.223], [2.31, 5.575, 20.684], [6.162, 0.321, 22.514], [6.162, 7.315, 22.513], [8.565, 5.565, 24.508], [3.307, 5.565, 24.513], [5.022, 9.114, 20.869], [8.881, 7.314, 22.689], [11.409, 0.318, 22.495], [7.536, 2.035, 20.504], [10.304, 2.033, 20.827], [11.409, 7.319, 22.497], [2.304, 8.976, 20.675], [1.881, -0.497, 18.5], [7.418, 7.312, 24.092], [8.952, 5.575, 19.282], [8.565, 2.066, 24.51], [2.161, 7.316, 24.084], [4.961, 7.346, 19.041], [4.75, 9.068, 22.996], [6.121, 9.068, 24.468], [10.304, 7.255, 18.795], [3.306, 9.065, 24.517], [3.68, 8.996, 19.167], [10.259, 5.676, 20.87], [6.167, 0.414, 20.371], [9.027, 8.668, 16.989], [11.368, 5.566, 24.451], [6.121, 5.566, 24.473], [2.548, 3.936, 18.826], [6.392, 7.37, 20.414], [4.918, 2.114, 16.97], [3.804, 5.529, 19.244], [5.042, 3.894, 18.91], [1.239, 3.731, 20.385], [9.998, 2.066, 22.977], [11.512, 0.211, 20.3], [3.633, 0.317, 22.702], [11.409, 3.813, 22.499], [4.671, 0.282, 18.924], [3.636, 7.318, 22.703], [6.159, 3.819, 22.514], [9.884, 0.331, 18.963], [11.365, 9.07, 24.45], [8.88, 0.314, 22.698], [1.108, 6.112, 16.524], [9.018, 8.937, 19.067], [3.975, 5.776, 17.058], [2.919, 8.608, 12.594], [4.681, 4.631, 14.148], [9.03, 5.686, 17.01], [7.348, 2.263, 15.617], [5.112, 5.679, 15.418], [10.045, 7.3, 16.383], [9.016, 4.173, 14.737], [7.46, 9.325, 20.277], [10.257, 3.879, 19.102], [2.634, 7.194, 16.629], [9.66, 7.234, 14.738], [2.422, 1.654, 17.263], [5.952, 7.03, 14.754], [6.523, 4.738, 16.245], [3.418, 0.785, 12.39], [1.15, 8.489, 16.375], [2.251, 1.832, 20.186], [9.572, 1.776, 14.595], [2.472, 7.145, 18.666], [3.584, 8.735, 17.011], [8.306, 4.049, 16.286], [6.371, 1.169, 16.664], [10.698, 0.531, 16.018], [1.783, 0.106, 16.569], [4.515, 9.036, 14.639], [3.356, 6.905, 15.013]]}, "run_times": ["melt and quench of 2 cells with the learned potential PET-MAD, 64 runs (171 atoms): 2,325 to 6,696 s each on 4 vCPUs (AMD EPYC, Intel Xeon).", "r²SCAN relaxation, 127 runs (171 atoms): 141 to 1,203 s each on 16 vCPUs (AMD EPYC, Intel Xeon).", "HSE06 single point, 4 runs (171 atoms): 728 to 1,085 s each on 16 vCPUs (AMD EPYC, Intel Xeon)."]}